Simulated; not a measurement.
{"series": "A film of polar (Pca2₁) Hf₀.₅Zr₀.₅O₂ (111), 4 cation planes thick, at the polar bulk's lattice, between two like electrodes", "what_changes": "both electrodes", "about": "These values are gathered from the members' own records, and the series may have further members that aren't given here. A pair of members is compared in the methods that have both. The methods disagree on it if two put it in opposite orders, each by more than any stated margin, and it's otherwise too close to tell if one is within that margin. Signs are counted likewise. A percentage is null where the mean size is within the margin. Agreement between methods doesn't show that they're right.", "quantities": [{"quantity": "the upward polarisation in the film's middle, as a share of the bulk's at the same strain, after relaxing from the upward state", "methods_and_checks": ["Each is a shorted, periodic stack at 0 K, relaxed in r²SCAN+rVV10 in VASP from one domain, with interfaces that the learned potential PET-MAD proposed. The other methods are single points on that structure. The electrodes are strained onto the film, by amounts and in cells that can differ between members. An alloy is one ordered arrangement. A stack with an electrode of pure Fe, Co or Ni has collinear spin, and any other has no spin, even if it's magnetic. The barriers' changes on switching also miss our mark. Eight are a mean of 0.7 eV (130%) from measured ones, which is worse than guessing no change. SrRuO₃'s screening length on BaTiO₃ is 2.1 and 3.4 times two measured ones. An electrode twice as thick moved two stacks' changes by 0.05 eV (14 and 10%). Faces of nearly the same energy can have very different barriers, and the search can miss a lower one. Between HfO₂, Hf₀.₅Zr₀.₅O₂ and ZrO₂ on one electrode, beyond the usual shift between those films, 30% of the barriers differed by over 0.25 eV (14% of their mean), and the worst by 2.5 eV, which can reverse the change on switching. So such a difference may come from the face that was found, and not from the film or electrode."], "members": [{"member": "Ir(111)", "note": "Its cell has 45 Å², with an electrode strained by up to 2%. It has doubts on its thinness.", "r²SCAN+rVV10": 1.09}, {"member": "Pt(111)", "note": "Its cell has 45 Å², with an electrode strained by up to 3%. It has doubts on a distorted electrode and its thinness.", "r²SCAN+rVV10": 1.01}, {"member": "Rh(111)", "note": "Its cell has 45 Å², with an electrode strained by up to 3%. It has doubts on its thinness.", "r²SCAN+rVV10": 1.07}, {"member": "Ru(0001)", "note": "Its cell has 45 Å², with an electrode strained by up to 3%. It has doubts on its thinness.", "r²SCAN+rVV10": 1.14}]}]}